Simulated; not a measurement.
{"formula": "ScRuPtAl", "space_group": "Pmmm", "property": "Mössbauer parameters", "of": {"nucleus": "99Ru"}, "method": {"name": "r²SCAN", "program": "dft", "known_error": "In our tests its isomer shifts missed 11 measured ones by 0.06 mm/s on average, of a range of 1.9."}, "notes": ["The parameters are for atoms at rest. Velocities are for the γ ray of 89.4 keV. The coupling is eQVzz, for the excited level's tabulated quadrupole moment Q of +231 mb (Stone, IAEA, INDC(NDS)-0833, 2021).", "The isomer shift is against Ru metal, from the density at the nucleus by a straight line that is fitted to the measured shifts of 11 sites. Four of those are complex ions, which we calculated in salts of our own choice. We haven't compared this nucleus's calculated couplings with measured ones.", "Spin–orbit coupling is left out, which can move the gradients at and beside Pt. In our tests it moved some heavy elements' by next to nothing, and Bi's in Bi₂Se₃ by over half.", "Where the asymmetry is near 1, the signs and Vzz's axis say little."], "structure": {"cell": {"a": 3.264, "b": 4.271, "c": 4.349}, "sites": [["Sc", "1a", 0, 0, 0], ["Ru", "1f", 0.5, 0.5, 0], ["Pt", "1d", 0.5, 0, 0.5], ["Al", "1g", 0, 0.5, 0.5]], "relaxed_in": "r²SCAN", "starting_structure": "a calculated one from the Alexandria database"}, "values": {"sites": {"Ru": {"isomer_shift_mm_per_s": -0.44, "quadrupole_coupling_mm_per_s": 0.38, "Vzz_1e21_V_per_m2": 4.92, "asymmetry": 0.9, "Vzz_axis": "along b"}}}, "ground_state": {"method": "r²SCAN", "program": "dft", "energy_above_hull_meV_per_atom": 17, "magnetic_order": "none"}, "notes_on_the_results": {"notes": ["By Löwdin's projections, Ru's d orbitals hold 7.60 electrons, and dxy + dx²−y² − (dxz + dyz)/2 − dz² is −0.04, with z along the axis of Vzz. These counts move charge from anions to cations, so they compare only between sites with like neighbours, and to about 0.03 electron. A positive imbalance makes Vzz more positive, but uneven p orbitals, which aren't counted, often outweigh it."]}, "run_times": {"this_property": ["r²SCAN single point with electric field gradients, 2 runs (4 atoms): 11 s (6,552 k-points) and 21 s (16,416 k-points) on 16 vCPUs (AMD EPYC).", "r²SCAN single point (4 atoms, 3,388 k-points): 23 s on 4 vCPUs (AMD EPYC).", "Together these used 10 vCPU-minutes."]}}